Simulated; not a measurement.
{"formula": "La2Mg4FePt", "space_group": "Amm2", "property": "plasma frequency and Fermi velocity", "method": {"name": "r²SCAN", "program": "The DFT code and BoltzTraP2 26.3.1", "known_error": "In our tests on 28 metals, its plasma frequencies missed the measured ones by 13% in the median and were mostly too high, most of all in the magnets Fe and FeSn, at 1.7 and 2.6 times the measured."}, "notes": ["BoltzTraP2 interpolated the bands from 490 irreducible k-points. The sums over the Fermi surface are at 300 K, without spin–orbit coupling. The plasma frequency is Drude's, unscreened. All electrons are taken to have one mean free path λ, which isn't calculated. Correlations that make electrons heavier are left out.", "These are the figures of the magnetic order that is given, and can change much with that order.", "The remaining notes are on the crystal's structure and ground state.", "r²SCAN puts the magnetic metals Cr, Fe and Co too low in energy beside many of their compounds, so one that has been made can seem unstable, most of all where that element is among its competing phases.", "r²SCAN can give a metal moments that are too large, or that the real one lacks, and can choose the wrong order."], "values": {"plasma_frequency_eV": 2.64, "rms_fermi_velocity_1e5_m_per_s": 3.55, "resistivity_times_mean_free_path_1e-16_ohm_m2": 28.0, "lowest_plasma_frequency_eV": 1.97, "highest_plasma_frequency_eV": 3.32, "resistivity_times_mean_free_path_along_best_axis_1e-16_ohm_m2": 19.3, "resistivity_times_mean_free_path_along_worst_axis_1e-16_ohm_m2": 38.7, "spin_polarisation_of_current_percent": 29}, "structure": {"cell": {"a": 8.415, "b": 4.346, "c": 10.342}, "sites": [["La", "2a", 0, 0, 0], ["La", "2b", 0.5, 0, 0.1139], ["Mg", "4c", 0.1963, 0, 0.7116], ["Mg", "4c", 0.3068, 0, 0.3982], ["Fe", "2a", 0, 0, 0.2765], ["Pt", "2b", 0.5, 0, 0.8281]], "relaxed_in": "r²SCAN", "starting_structure": "a calculated one from the Open Quantum Materials Database"}, "ground_state": {"method": "r²SCAN", "program": "dft", "energy_above_hull_meV_per_atom": 115, "magnetic_order": "ferromagnetic"}, "notes_on_the_results": {"notes": ["The plasma frequency is 3.32 eV along b, 2.44 along a and 1.97 along c, with a root mean square of 2.64.", "The resistivity times λ is 19.3 × 10⁻¹⁶ Ω m² along b, 33.9 along a and 38.7 along c, with a harmonic mean of 28.0.", "The mean plasma frequency is 2.11 eV for the majority spin and 1.57 eV for the minority spin, which add in squares. In these sums the two spins have 0.24 and 0.26 states per eV and atom, with root-mean-square velocities of 4.08 and 2.96 × 10⁵ m/s. With one relaxation time, the current's spin polarisation is 29%, in favour of the majority spin."]}, "run_times": {"this_property": ["r²SCAN single point with band energies, 5 runs (8 atoms, 600 k-points, spin-polarised): from 42 s (bands at 320 k-points) to 2.0 min (bands at 88 k-points) on 16 vCPUs, summing to 6.2 min.", "BoltzTraP2, band interpolation and Boltzmann transport, 3 runs (8 atoms, 11 bands): from 6 s (200 irreducible k-points) to 7 s (490 irreducible k-points) on 4 vCPUs (AMD EPYC), summing to 20 s.", "Together these used 1.7 vCPU-hours."]}}